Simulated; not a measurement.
{"formula": "EuZn2P2", "space_group": "P-3m1", "property": "sound speeds, the Debye temperature, and rough estimates of the thermal conductivity", "method": {"name": "Christoffel's equation for sound, starting from the crystal as relaxed in vdW-DF3-opt2", "program": "VASP 6.6.1", "run_in": "vdW-DF3-opt2", "by_quantity": ["Debye temperature, longitudinal speed of sound, transverse speed of sound: vdW-DF3-opt2, from the elastic constants"], "in_general": "The elastic constants, from strained cells in the ground state's own method, give the speeds and the Debye temperature. Cahill's model gives the conductivity of a glass, and Slack's formula a rough one for the crystal, with no scattering calculated and the anharmonicity guessed from Poisson's ratio. In our test on 51 measured crystals, with r²SCAN's elastic constants, Slack's was typically off by a factor of 2.6, either way. The ground state's own program gives the stresses. Our own scripts fit the elastic constants to them, and apply the published formulas."}, "values": {"longitudinal_sound_speed_of_a_polycrystal_in_km/s": 4.66, "shear_sound_speed_of_a_polycrystal_in_km/s": 2.67, "Debye_mean_of_the_sound_speeds_in_km/s": 2.95, "highest_sound_speed_in_any_direction_in_km/s": 4.97, "lowest_sound_speed_in_any_direction_in_km/s": 2.35, "acoustic_impedance_of_a_polycrystal_in_MRayl": 27.6, "Debye_temperature_from_the_elastic_constants_in_K": 327, "least_lattice_thermal_conductivity_at_300_K_by_Cahill's_model_in_W/(m_K)": 0.72, "lattice_thermal_conductivity_at_300_K_by_Slack's_formula_in_W/(m_K)": null}, "structure": {"cell": {"a": 4.055, "c": 6.786}, "sites": [["Eu", "1a", 0, 0, 0], ["Zn", "2d", "1/3", "2/3", 0.3637], ["P", "2d", "1/3", "2/3", 0.7348]], "relaxed_in": "vdW-DF3-opt2", "starting_structure": "a calculated one from the Materials Project"}, "notes_on_the_results": {"notes": ["Sound, from the elastic constants by VASP's vdW-DF3-opt2: in a polycrystal 4.66 km/s lengthwise and 2.67 in shear, from a bulk modulus of 72.2 GPa, a shear modulus of 42.2 GPa and a density of 5.92 g/cm³. Its acoustic impedance is 27.6 MRayl.", "The three waves' speeds in km/s are 4.88, 3.06 and 2.35 along a; 4.47, 2.51 and 2.51 along c. Over all directions they range from 2.35 to 4.97.", "Debye temperature: 327 K, from a mean speed of 2.95 km/s, which is over the single crystal's directions and weights the slowest waves most.", "Cahill's model gives 0.72 W/(m K) at 300 K for the conductivity that its lattice would have as a glass, which is roughly the least that it could have.", "In vdW-DF3-opt2 it is a metal, whose electrons carry and scatter heat, so Slack's estimate is left out."]}, "run_times": {"this_calculation": ["The learned potential PET-OMat, finite-difference Hessian to precondition DFT's relaxation, 5 runs (5 atoms): 14 to 18 s each on 4 vCPUs (AMD EPYC), summing to 79 s.", "VASP, vdW-DF3-opt2 relaxation in a fixed cell for the elastic constants, 5 runs (5 atoms, 2,890 k-points, spin-polarised): from 7.2 min (2 steps) to 51 min (3 steps) on 16 vCPUs, summing to 2.9 h.", "Together these used 47 vCPU-hours."]}}